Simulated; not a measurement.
{"formula": "CsLiPbSe2", "space_group": "C2/m", "property": "relaxed structure and formation energy", "method": {"name": "r²SCAN+rVV10", "program": "dft"}, "notes": ["The values with spin–orbit coupling rest on a further run, with no atom moved. All the others leave it out. In our tests on four compounds of Pb, formation energies lay 0.12 eV per atom below measured enthalpies on average without the coupling, and 0.03 below with it.", "The hull is built from a list of measured and predicted phases of these elements, in the same method. Most of those were relaxed by a learned potential and then loosely by DFT, which in a few left the potential's cell as it was.", "Without spin–orbit coupling, which lowers free atoms of Tl, Pb, Bi and Po, the cohesive energy is too high.", "A label such as Se1 counts that element's sites, in the structure's order.", "The formation energy is relative to bcc Cs, bcc Li, fcc Pb and trigonal Se.", "Our list of phases has no other structure of this formula, so none was compared.", "Without spin–orbit coupling, the gap in r²SCAN+rVV10 of a compound of Pb, Bi or Po can be far wider than the real one, as it is in PbTe and Bi₂Te₃.", "With spin–orbit coupling a gap in r²SCAN+rVV10 is usually too narrow, so it needn't be nearer the real one than the gap without."], "structure": {"cell": {"a": 15.269, "b": 4.474, "c": 9.86, "beta": 90.69}, "sites": [["Cs", "4i", 0.1616, 0, 0.1815], ["Li", "4i", 0.1937, 0, 0.5654], ["Pb", "4i", 0.4468, 0, 0.2874], ["Se", "4i", 0.1515, 0, 0.8194], ["Se", "4i", 0.3624, 0, 0.5313]], "relaxed_in": "r²SCAN+rVV10", "before_relaxation": {"source": "a calculated one from the Alexandria database", "space_group": "C2/m", "cell": {"a": 15.786, "b": 4.579, "c": 10.006, "beta": 92.81}, "sites": [["Cs", "4i", 0.1668, 0, 0.1773], ["Li", "4i", 0.1934, 0, 0.562], ["Pb", "4i", 0.4425, 0, 0.3002], ["Se", "4i", 0.1513, 0, 0.8128], ["Se", "4i", 0.3598, 0, 0.5404]]}}, "values": {"formation_energy_eV_per_atom": -1.086, "energy_above_hull_meV_per_atom": 28, "cohesive_energy_eV_per_atom": 3.27, "band_gap_eV": 1.87, "gap_is_direct": false, "least_direct_gap_eV": 1.97, "density_g_per_cm3": 4.98, "volume_Å3_per_atom": 33.68, "magnetic_order": "none", "formation_energy_with_spin_orbit_eV_per_atom": -1.057, "band_gap_with_spin_orbit_eV": 1.66, "least_direct_gap_with_spin_orbit_eV": 1.75, "dimensions_of_bonding": 3, "is_polar": false, "nearest_neighbours_Å": {"Li–Se": 2.57, "Pb–Se": 2.74, "Cs–Se": 3.57}, "neighbours": {"Cs": "5 Se (1 at 3.57 and 4 at 3.63 Å)", "Li": "4 Se (2 at 2.57, 1 at 2.59 and 1 at 2.60 Å) [LiSe₄ tetrahedron, angles 106 to 121°]", "Pb": "4 Se (1 at 2.74, 2 at 2.89 and 1 at 3.40 Å) [PbSe₄, with angles of 87, 94, 102 and 129°]", "Se1": "1 Li at 2.59 Å, 2 Pb at 2.89 Å and 3 Cs (1 at 3.57 and 2 at 3.63 Å)", "Se2": "3 Li (2 at 2.57 and 1 at 2.60 Å), 2 Pb at 2.74 and 3.40 Å and 2 Cs at 3.63 Å"}, "shortest_distances_of_other_pairs_Å": {"Li–Li": 3.11, "Li–Pb": 3.43, "Cs–Li": 3.81}, "lowest_mixture_of_other_formulas": [{"formula": "Cs2PbSe2", "space_group": "C2/m", "share_of_atoms": 0.5, "formation_energy_eV_per_atom": -1.11, "structure_is_from": "our own calculations"}, {"formula": "Li2Se", "space_group": "Fm-3m", "share_of_atoms": 0.3, "formation_energy_eV_per_atom": -1.42, "structure_is_from": "the Materials Project"}, {"formula": "PbSe", "space_group": "Fm-3m", "share_of_atoms": 0.2, "formation_energy_eV_per_atom": -0.669, "structure_is_from": "the Materials Project"}], "energy_above_that_mixture_meV_per_atom": 28}, "notes_on_the_results": {"notes": ["DFT reaches this structure both by itself and after a learned potential has taken the relaxation's first steps. No distortion of lower symmetry was looked for, except any that an order of spins or orbitals brings, so the crystal may be unstable against one.", "Through its 4 Se, Li shares edges with 2 Li and 2 Pb, and corners with 2 Li (Li–Se–Li 121°) and 4 Pb. Through its 4 Se, Pb shares edges with 2 Li and 1 Pb, and corners with 4 Li and 2 Pb (Pb–Se–Pb 102°). That count leaves out Cs.", "The crystal's strongest bonds, judged by their lengths, formed layers before its relaxation, and now form a three-dimensional network. A bond that joins them, Cs–Pb, has shortened from 4.44 to 4.12 Å.", "No moments survive from a start with parallel spins.", "The band gap is indirect, from a point near k = (1, 0.21, −0.5) to the zone-boundary point k = (1, 0, 0). The least direct gap lies at the zone-boundary point k = (1, 0, 0). Here k is in the reciprocal axes of the conventional cell."], "on_the_method": {"known_error": "On compounds with a large volume per atom in our tests, it missed measured formation enthalpies by 0.06 eV per atom and volumes by 1.7% on average. Its competing phases and elements may have used any of our builds. Put on one zero, their energies agreed within 0.13 meV per atom in nine of ten, but about one magnetic run in fifty ended in another state."}}, "run_times": {"relaxation_and_ground_state": ["The learned potential PET-MAD, first guess at the structure, which DFT may not use (10 atoms): 9 s on 4 vCPUs (AMD EPYC).", "r²SCAN+rVV10 single point, 4 runs (10 atoms): from 11 s (24 k-points) to 26 s (108 k-points) on 4 vCPUs (Intel Xeon), summing to 78 s.", "r²SCAN+rVV10 relaxation, 2 runs (10 atoms): 6 s (25 k-points, 6 steps) and 8 s (30 k-points, 7 steps) on 16 vCPUs (Intel Xeon).", "r²SCAN+rVV10 single point with band energies, 2 runs (10 atoms, 30 k-points): 6 s (bands at 80 k-points) and 6 s (bands at 37 k-points) on 16 vCPUs.", "r²SCAN+rVV10+SOC single point with band energies, 2 runs (10 atoms, 24 k-points): 12 s (with a search for the band edges over many further k-points) and 13 s (bands at 11 k-points) on 16 vCPUs (Intel Xeon).", "Together these used 19 vCPU-minutes."]}}